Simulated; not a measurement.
{"formula": "Ti5VCo4", "space_group": "P4/mmm", "property": "electric field gradients and quadrupole couplings", "method": {"name": "r²SCAN", "program": "dft", "known_error": "In our tests on 74 crystals, none a known magnet or with a U, 83 quadrupole couplings lay typically 10% from the measured ones, but small ones can be far off, and in four salts with nearly degenerate d orbitals Fe's Mössbauer splittings were mostly 1.6 to 3 times too large."}, "notes": ["The gradients are for atoms at rest. Vzz is the tensor's principal value of largest size. A coupling is the size of eQVzz/h, for the isotope's tabulated quadrupole moment Q (Stone, IAEA, INDC(NDS)-0833, 2021). A site's number counts its element's sites in the structure's order.", "The gradients are those of the magnetic state, whose order, uneven filling of the orbitals or slight distortion can give a site a gradient or an asymmetry that the structure's symmetry forbids. Where it makes a site's atoms differ, the largest is given. An NQR line leaves out the hyperfine field of that order, which would split it.", "The remaining notes are on the crystal's structure and ground state.", "r²SCAN puts the magnetic metals Cr, Fe and Co too low in energy beside many of their compounds, so one that has been made can seem unstable, most of all where that element is among its competing phases.", "r²SCAN can give a metal moments that are too large, or that the real one lacks, and can choose the wrong order."], "caution": "Some of these results are doubtful; see the notes after them.", "values": {"sites": {"Ti1": {"Vzz_1e21_V_per_m2": 0.01}, "Ti2": {"Vzz_1e21_V_per_m2": 0.46, "asymmetry": 0.0, "isotope": "49Ti", "quadrupole_coupling_size_MHz": 2.72, "highest_NQR_line_MHz": 0.583}, "Ti3": {"Vzz_1e21_V_per_m2": 0.32, "asymmetry": 0.0, "isotope": "49Ti", "quadrupole_coupling_size_MHz": 1.89, "highest_NQR_line_MHz": 0.406}, "V": {"Vzz_1e21_V_per_m2": 3.3, "asymmetry": 0.0, "Vzz_axis": "along c", "isotope": "51V", "quadrupole_coupling_size_MHz": 4.15, "highest_NQR_line_MHz": 0.889}, "Co1": {"Vzz_1e21_V_per_m2": -0.34, "asymmetry": 0.0, "isotope": "59Co", "quadrupole_coupling_size_MHz": 3.41, "highest_NQR_line_MHz": 0.73}, "Co2": {"Vzz_1e21_V_per_m2": -1.69, "asymmetry": 0.0, "isotope": "59Co", "quadrupole_coupling_size_MHz": 17.2, "highest_NQR_line_MHz": 3.68}}}, "structure": {"cell": {"a": 3.003, "c": 15.202}, "sites": [["Ti", "1a", 0, 0, 0], ["Ti", "2g", 0, 0, 0.1959], ["Ti", "2g", 0, 0, 0.3925], ["V", "1d", 0.5, 0.5, 0.5], ["Co", "2h", 0.5, 0.5, 0.098], ["Co", "2h", 0.5, 0.5, 0.291]], "relaxed_in": "r²SCAN", "starting_structure": "a calculated one from the Alexandria database"}, "ground_state": {"method": "r²SCAN", "program": "dft", "energy_above_hull_meV_per_atom": 18, "magnetic_order": "ferrimagnetic"}, "notes_on_the_results": {"notes": ["By Löwdin's projections, V's d orbitals hold 4.02 electrons, and dxy + dx²−y² − (dxz + dyz)/2 − dz² is −0.03, with z along the axis of Vzz. These counts move charge from anions to cations, so they compare only between sites with like neighbours, and to about 0.03 electron. A positive imbalance makes Vzz more positive, but uneven p orbitals, which aren't counted, often outweigh it.", "At Ti1, Ti2, Ti3, Co1 and Co2, a coarser mesh of k-points may change the gradient by up to a quarter, or by 0.04 × 10²¹ V/m² where it is small.", "At Ti1 the asymmetry comes out as 0.00, and 49Ti's coupling and highest NQR line as 0.035 and 0.007 MHz. Only Vzz is given as a value, and it shows only that the gradient is near zero, since in a metal so small a one may be mostly the k-mesh's noise."]}, "run_times": {"this_property": ["r²SCAN single point with electric field gradients, 2 runs (10 atoms, spin-polarised): 66 s (1,350 k-points) and 83 s (2,888 k-points) on 16 vCPUs (AMD EPYC).", "r²SCAN single point (10 atoms, 676 k-points, spin-polarised): 51 s on 16 vCPUs (AMD EPYC).", "Together these used 53 vCPU-minutes."]}}